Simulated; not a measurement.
{"formula": "C9H12N4O", "space_group": "P2_1", "property": "refractive index and optical absorption", "method": {"name": "r²SCAN+rVV10 by independent particles, moved to HSE06's gap, without excitons, local fields, phonons or spin–orbit coupling", "program": "dft", "known_error": "In our tests on three crystals of molecules or rare-gas atoms the refractive index was 6 to 9% too high, partly because their relaxed cells are denser than the measured ones."}, "notes": ["Local fields, which are strong in a molecule or a molecular ion, would lower the index most along its bonds, and can halve the birefringence, though they hardly changed a carbonate's.", "The onsets rest on HSE06's gap, which is too narrow in such crystals, and leave out excitons, which lower a real edge and so take back much of that error, or reverse it. In our two tests, that gap lay 0.3 and 0.4 eV above the measured edge of absorption.", "Coordinates of k are in the reciprocal axes of the conventional cell.", "The remaining notes are on the crystal's structure and ground state.", "In a crystal of molecules, the gap in r²SCAN+rVV10 was typically 35 to 45% narrower than by G₀W₀ in our tests."], "values": {"refractive_index_at_long_wavelengths": 1.74, "electronic_permittivity": 3.01, "refractive_index_at_589_nm": 1.77, "refractive_index_at_589_nm_by_polarisation": {"along b": 1.74, "perpendicular to the bc plane": 1.74, "along c": 1.84}, "birefringence_at_long_wavelengths": 0.098, "birefringence_at_589_nm": 0.109, "abbe_number": 26, "onset_of_direct_absorption_at_1_per_μm_eV": 4.54, "onset_above_band_gap_eV": 0.01, "onset_of_direct_absorption_at_10_per_μm_eV": 4.54, "direct_absorption_at_589_nm_per_μm": 0, "efficiency_of_an_ideal_solar_cell_0.5_μm_thick_by_direct_absorption_percent": 0.0}, "structure": {"cell": {"a": 9.231, "b": 4.753, "c": 10.771, "beta": 105.42}, "sites": [["C", "2a", 0.005, 0, 0.3237], ["C", "2a", 0.1286, 0.8539, 0.7454], ["C", "2a", 0.1543, 0.9983, 0.1577], ["C", "2a", 0.2701, 0.3653, 0.0471], ["C", "2a", 0.2744, 0.2108, 0.158], ["C", "2a", 0.3755, 0.573, 0.0457], ["C", "2a", 0.3898, 0.2623, 0.2704], ["C", "2a", 0.4876, 0.627, 0.158], ["C", "2a", 0.4955, 0.473, 0.2688], ["H", "2a", 0.0596, 0.8186, 0.3763], ["H", "2a", 0.0942, 0.9441, 0.059], ["H", "2a", 0.1807, 0.3204, 0.961], ["H", "2a", 0.2125, 1.0164, 0.7561], ["H", "2a", 0.1983, 0.8034, 0.2075], ["H", "2a", 0.2166, 0.5956, 0.5386], ["H", "2a", 0.2946, 0.4055, 0.4526], ["H", "2a", 0.3451, 0.9337, 0.3807], ["H", "2a", 0.3699, 0.6949, 0.9596], ["H", "2a", 0.4169, 0.0147, 0.6435], ["H", "2a", 0.4315, 0.2931, 0.841], ["H", "2a", 0.5042, 0.1135, 0.4431], ["O", "2a", 0.2728, 0.5996, 0.4725], ["N", "2a", 0.0401, 0.835, 0.8233], ["N", "2a", 0.0444, 0.1059, 0.2223], ["N", "2a", 0.1056, 0.6524, 0.6529], ["N", "2a", 0.3968, 0.1236, 0.3858]], "relaxed_in": "r²SCAN+rVV10", "starting_structure": "a measured one from the Crystallography Open Database"}, "ground_state": {"method": "r²SCAN+rVV10", "program": "dft", "energy_above_hull_meV_per_atom": 177, "magnetic_order": "none"}, "notes_on_the_results": {"notes": ["Every transition is moved up by 0.81 eV, which makes the least direct gap 4.54 eV, as in HSE06. That is also its band gap, to within 0.02 eV.", "The transition across r²SCAN+rVV10's least direct gap, at a point near k = (0.52, 0.47, −0.11), is weak: its Kane energy 2|p|²/m is 0.88 eV, as a mean over polarisations. Several states lie at each end, and the Kane energy is summed over those at one end. The first transition at that point whose mean Kane energy is 1 eV or more lies 0.92 eV higher. But absorption is strong just above that gap, so the transition across the least direct gap doesn't describe the edge.", "The polarisations' onsets lie close together: their spread, from where one reaches 1 per μm to where all do, is 0.02 eV.", "Up to 12 eV, the mean ε₂, smoothed by 0.1 eV, has 5 peaks, of which the lowest in energy and the most prominent are 1.2 at 4.6 eV, 3.8 at 5.5 eV, 3.7 at 6.6 eV and 2.0 at 7.4 eV.", "The remaining notes are on the crystal's structure and ground state.", "Its volume ends 5% smaller than in the measured structure from which it began. The calculation leaves out thermal and zero-point expansion."]}, "run_times": {"this_property": ["HSE06 single point with band energies (52 atoms, 12 k-points, bands at 8 k-points): 25 s on 16 vCPUs (AMD EPYC).", "r²SCAN+rVV10 single point with independent-particle optics (52 atoms, 36 k-points, 18-point k-mesh for the optics, 191 bands, k·p interpolation between the k-points): 52 s on 16 vCPUs (Intel Xeon).", "r²SCAN+rVV10 single point with independent-particle optics (52 atoms, 36 k-points, 1 k-point for the optics, 76 empty bands): 45 s on 16 vCPUs (Intel Xeon).", "Together these used 33 vCPU-minutes."]}}